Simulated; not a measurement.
{"film": "amorphous In–Ga oxide (In:Ga = 2:1)", "defect": "an oxygen vacancy", "method": "Plane-wave PAW DFT in VASP 6.6.1, with the potentials In_d, Ga_d_GW, Zn, O and H, at 450 eV, in a periodic amorphous cell of about 72 metal atoms, made self-consistent at the one k-point (¼, ¼, ¼). Each run begins with a rough one in PBEsol, which in a charged cell gives a BRMIX warning, as it starts from neutral atoms. Every run is a single point at a structure that r²SCAN relaxed in our DFT code, in a cell that a learned potential had quenched. A defect's structure is a minimum from a search about one site. It needn't be the lowest there, nor its charge the stable one. The cell has one defect for about 100 O, and a uniform background cancels any charge. Its O are matched to the perfect film's by the least movement, which also names any vacant site, and a distance from the defect is from the nearest of that site and its H. r²SCAN and LAK are meta-GGAs, and HSE06 is a screened hybrid. A shift is a core electron's binding energy, as XPS sees it, less its element's mean in the perfect cell. An initial-state shift has no hole, and is that of the depth of r²SCAN's 1s level, for the metals too. A shift with the hole comes from the cost in total energy of taking an electron from one atom's O 1s, In 3d, Ga 2p or Zn 2p shell and out of the cell, while the valence electrons relax, without spin, and the atoms and the other core electrons are held. That cost less the 1s level's depth is set against its mean over eight O, or two atoms of that metal, drawn at random from the perfect cell, and the difference is added to the initial-state shift. A defect's cell is aligned with the perfect one on the levels of the half of the atoms that lie furthest from the defect. The atoms described are any hydroxyl's O, the nearest metal to any H on metal and, where electrons are trapped, the nearby metal or pair of metals whose spheres gain most s electrons in r²SCAN. Beside an H, those must also match the metals that hold the electrons in our DFT code. If that leaves no O or no metal, the most changed one is added, which is that within 4 Å whose 1s level the defect moves most, up or down. In, Ga and Zn count as bonded to O within 2.65, 2.35 and 2.5 Å, and to H within 2.45, 2.2 and 2.25, and H to O within 1.3.", "film's_making": "The film is modelled by 8 cubic, periodic and stoichiometric cells of 180 atoms, with no surface and no hydrogen of their own. A learned potential cooled each from a melt, at 10 K/ps from 1,900 to 700 K, at no pressure. r²SCAN relaxed the cells to zero pressure, though a cube keeps a shear stress of about 1 GPa, and aged them: it put a vacancy (neutral, and +2) or a proton at each O, or a hydride beside each metal atom, relaxed, undid that and relaxed again, and kept any form that was over 0.04 eV lower with no O–O or metal–metal bond. A wider search can still find lower ones. A sputtered or ALD film isn't made so, and its structure may differ.", "known_errors": "An initial-state shift can have the wrong sign beside a defect: in our first 450 or so defects, r²SCAN's hole added 0.4 to 1.0 eV at a hydroxyl, and took 0.3 to 1.0 eV from a metal with trapped electrons, 0.2 ± 0.1 from a hydride's metal and 0.1 ± 0.2 from an O beside a vacancy. Beside a charged defect that was alone, with no free carriers, the shifts would be roughly 0.2 eV higher for each positive charge and lower for each negative one, which can be 100% of them, and that isn't added. The few drawn atoms leave the zero of the shifts with a hole unsure by about 0.04 eV, or 8% of a shift of 0.5 eV. In five defects' cells, a cutoff of 600 eV or four k-points moved r²SCAN's shifts by at most 0.01 eV, or 2% of their mean size. Between gases, such shifts were within about 5% of those of PySCF with all electrons, though each metal had only two or three gases. No larger cell was tried, and no second code has repeated a film.", "lab_check": "Against hydroxyls' measured O 1s shifts in eight crystalline hydroxides and oxyhydroxides, r²SCAN's were 14% (0.16 eV) off on average, mostly too small, which passes our bar of 25%. LAK's and HSE06's were 12% off. In amorphous InGaZnO₄, ZnGa₂O₄ and ZnAl₂O₄, seven separations of O 1s from a metal's line, less the same in that metal's own oxide, were 92% (0.23 eV) off in r²SCAN, which misses that bar, though the sources themselves scatter by 0.1 to 0.3 eV. The shifts of metal–metal bonds in GaSe and InSe had the right sign and were 33% too small, but are too few for a test. No shift at a vacancy or a hydride was checked.", "series": "XPS shifts: oxygen vacancies in amorphous In–Ga oxide (In:Ga = 2:1)", "cell": {"name": "cell 5, site 170", "atoms_with_no_defect": "In48 Ga24 O108", "side_Å": 13.2, "film's_density_g/cm³": 6.44}, "charge": "+2", "metals_about_the_vacant_site_in_the_perfect_film": "InGa2", "atoms_within_4_Å_of_the_defect_or_described_below,_by_their_numbers_in_this_cell,_xyz_in_Å": "the vacant site: 0.00 0.00 0.00; O 130: -0.54 -1.68 -0.45; Ga 68: 0.28 1.79 1.15; Ga 50: -0.14 -0.73 -2.02; O 88: -0.29 0.24 2.14; In 42: -1.81 -0.96 1.12; O 109: 1.64 1.70 -0.10; O 95: -1.02 2.50 0.04; O 119: -0.01 1.06 -2.55; O 151: -2.00 -0.65 -2.40; Ga 70: 1.37 2.12 -2.01; O 103: 3.02 -1.01 -0.60; O 153: -3.25 0.28 0.42; In 5: 0.25 -3.46 0.63; O 139: 1.34 -1.22 -3.08; O 75: -1.13 -2.71 2.08; O 93: 1.64 -2.54 2.03; Ga 69: 2.99 -1.85 1.03; In 9: 3.57 0.98 0.12; In 38: -3.03 2.07 -0.59; In 43: 0.36 -1.54 3.43; O 129: -0.15 2.78 2.68", "about_this_form": ["A wider search in r²SCAN has since found a lower form at this site and charge."], "atoms": [{"line": "O 1s of atom 130", "is": "the most changed O within 4 Å", "neighbours_(and_how_many_O_each_metal_has)": "Ga at 1.88 Å (4 O), In at 2.13 Å (5 O), In at 2.23 Å (5 O), In at 2.53 Å (6 O)", "from_the_defect_Å": 1.82, "in_the_perfect_film": "In at 2.10 Å (6 O), In at 2.12 Å (5 O), In at 2.21 Å (6 O), Ga at 2.29 Å (5 O)", "moved_from_there_Å": 0.74, "initial-state_shift_in_r²SCAN_eV": 0.5, "of_which_the_change_from_the_perfect_film_eV": 0.97, "shift_with_the_hole_eV": {"r²SCAN": 0.41, "LAK": 0.45, "HSE06": 0.42}}, {"line": "Ga 2p of atom 50", "is": "the most changed metal within 4 Å", "neighbours": "O at 1.87, 1.88, 1.89 and 1.89 Å; nearest metal In at 2.90 Å", "from_the_defect_Å": 2.15, "in_the_perfect_film": "O at 1.83, 1.88, 1.93, 1.94 and 2.29 Å; nearest metal In at 2.96 Å", "moved_from_there_Å": 0.33, "initial-state_shift_in_r²SCAN_eV": 0.26, "of_which_the_change_from_the_perfect_film_eV": 0.63, "shift_with_the_hole_eV": {"r²SCAN": 0.21, "LAK": 0.24, "HSE06": 0.21}}], "other_atoms_within_4_Å": {"columns": "the atom (and its neighbours), its distance from the defect in Å, its initial-state shift in r²SCAN, and the change in that from the perfect film, in eV", "rows": ["Ga 68 (4 O, was 5 O) 2.14 0.67 0.62", "O 88 (In2Ga2) 2.17 1.00 0.92", "In 42 (5 O, was 6 O) 2.33 0.11 0.34", "O 109 (InGa2) 2.37 0.84 0.57", "O 95 (In2Ga, was In3Ga) 2.70 0.19 0.29", "O 119 (InGa2) 2.76 -0.10 0.41", "O 151 (In2Ga) 3.19 -0.54 0.18", "Ga 70 (4 O) 3.23 -0.03 0.08", "O 103 (In2Ga) 3.24 0.09 -0.09", "O 153 (In4) 3.29 0.32 0.13", "In 5 (5 O) 3.53 -0.17 0.21", "O 139 (In3Ga) 3.58 0.26 0.14", "O 75 (In4) 3.60 0.26 0.37", "O 93 (In2Ga) 3.64 0.61 0.06", "Ga 69 (4 O) 3.66 0.36 -0.03", "In 9 (5 O) 3.71 0.47 0.09", "In 38 (5 O) 3.72 -0.14 0.09", "In 43 (6 O) 3.77 0.07 0.36", "O 129 (In2Ga2) 3.86 0.42 0.54"]}, "initial-state_shifts_in_r²SCAN_of_the_cell's_107_O": {"mean_change_from_the_perfect_film_of_the_12_within_4_Å_eV": 0.38, "greatest_eV": {"here": 1.0, "at_the_same_sites_in_the_perfect_film": 0.93}, "number_over_+0.8_eV": {"here": 6, "at_the_same_sites_in_the_perfect_film": 5}}, "rough_addition_to_the_shifts_beside_the_defect_if_it_were_alone,_with_no_background_or_free_carriers,_as_a_point_charge_in_the_film's_calculated_static_permittivity_eV": 0.34, "mean_seconds_for_one_hole_on_16_vCPUs,_with_the_last_two_starting_from_r²SCAN's_orbitals": {"the start in PBEsol": 278, "r²SCAN": 409, "LAK": 704, "HSE06": 2665}, "run_times": ["r²SCAN ground state, with core levels and field gradients, in VASP, 2 runs (179 to 180 atoms): 672 to 916 s each on 16 vCPUs (AMD EPYC).", "single points with a core hole in r²SCAN, then LAK, then HSE06, in VASP, 2 runs (179 atoms): 3,825 to 4,289 s each on 16 vCPUs (AMD EPYC).", "LAK ground state, with core levels and field gradients, in VASP (179 atoms): 837 s on 16 vCPUs (AMD EPYC).", "HSE06 ground state, with core levels and field gradients, in VASP (179 atoms): 2,725 s on 16 vCPUs (Intel Xeon)."]}